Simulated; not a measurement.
{"material": "AlN with Be on 16.7% of the cation sites and Si on 16.7% of the cation sites, stress-free", "series": ["AlN with 8 X on cation sites and 8 Si on cation sites, in a cell of 48 formula units, stress-free: the element X changes", "AlN with 8 Be on cation sites and 8 X on cation sites, in a cell of 48 formula units, stress-free: the element X changes", "AlN with n Be on cation sites and n Si on cation sites, in a cell of 48 formula units, stress-free: the number n changes"], "method": "Plane-wave PAW DFT in our DFT code, with static nuclei, in a neutral periodic cell of 48 formula units, Al32Be8Si8N48. Structures were searched with the learned potential PET-MAD, which also proposed the steps, and relaxed on r²SCAN+rVV10's forces at the k-point (¼, ¼, ¼). Values in r²SCAN, PBEsol and LDA are each relaxed again in that functional, on its own lattice, and HSE06's are single points on the r²SCAN+rVV10 structures. Energies, gaps and charges are taken on four k-points that include Γ, after a search for lower electronic states, which also tries spin in the main method, and in the others if the gap is narrow. A gap is between the last filled and the first empty level there, a defect's included. The smooth cutoff is centred at 570 eV, or 510 eV in HSE06. The cell's size and c/a are free, and it keeps its hexagonal shape. The cations are in one fixed quasi-random arrangement. Coordinations are Hoppe's effective ones, with their weighted bond lengths. The dopants' and vacancies' sites aren't searched again in the reversed state, so it can differ in energy. Uniform reversal is a climbing elastic band on which the columns of atoms along c are held in step. The atoms are otherwise free. A barrier is its top over the starting state. That top wasn't tested for a second unstable direction, so a lower way may lie beside it. The polarisation is half the charge that a reversal moves along c, by Berry phases. Those phases, and the images' and the reversed state's energies, are at (¼, ¼, ¼). The steepest slope is the field along c at which the band's own path would run downhill throughout. Nothing is relaxed in a field, so it only estimates the intrinsic coercive field. Real films switch by nuclei and moving walls, at lower fields. The free path holds no atoms, and its barrier depends on the cell's size. It was searched with PET-MAD, on which its way between the saddles rests. The other methods have only the saddle that is highest in the main one.", "known_errors": ["The checks against measurements give mean differences, for r²SCAN+rVV10 unless another method is named. Our marks were set beforehand. A value's is in brackets, and changes between compositions or stresses have to be within 50% of their size, with 80% going the right way.", "The polarisation, against the remanent one of AlScN, AlBN, AlYN, AlGdN, GaScN and ZnMgO films: 7% off on 15 values (mark 10%); the changes are 37% off; 6 of 6 go the right way. This met our marks.", "The steepest slope of a uniform reversal's energy against its polarisation, in stress-free cells, against alloy films' coercive fields: 4.0 times as large on 9 values (mark 50%). This missed our marks. In clamped AlScN it's 6 times. Films switch by nuclei and moving walls.", "That slope's relative changes, against those of coercive fields: the changes are 39% off; 12 of 14 go the right way. This met our marks.", "Barriers have no measured values. Other dopants weren't checked, nor the effects of vacancies.", "VASP's r²SCAN+rVV10 differs by 1% on 6 barriers (of 228 meV per formula unit on average).", "In undoped crystals, on 24 barriers (of 409 meV per formula unit on average), the differences from the RPA are 3% for r²SCAN+rVV10, 4% for r²SCAN, 8% for PBEsol, 4% for LDA and 2% for HSE06.", "The free path is searched twice, the second time harder, and the lower sound one is kept. ", "Our DFT code warns that the Berry phases' mesh is coarse, but 2×2×4 k-points changed 7 polarisations by 0.2% at most.", "Another quasi-random arrangement of the dopants changed 12 uniform barriers by 4% on average, and 19 meV per formula unit at most."], "starting_state": {"r²SCAN+rVV10": {"a_A": 3.038, "c_A": 4.872, "c_over_a": 1.603, "mean_u": 0.3804, "least_and_most_buckling_of_a_column_A": [0.51, 0.71], "volume_per_cation_site_A3": 19.47, "by_element": {"Al": {"coordination": 3.9, "bond_A": 1.875, "bader_charge_e": 2.5}, "Be": {"coordination": 3.6, "bond_A": 1.78, "bader_charge_e": 1.73}, "Si": {"coordination": 3.9, "bond_A": 1.761, "bader_charge_e": 3.16}, "N": {"coordination": 3.8, "bond_A": 1.836, "bader_charge_e": -2.48}}}, "gap_eV": {"r²SCAN+rVV10": 4.41, "HSE06": 5.2}}, "uniform_reversal": {"by the layered hexagonal structure": {"motion": "Each buckled layer flattens, and buckles the other way.", "barrier_meV_per_formula_unit": {"r²SCAN+rVV10": 307.4, "r²SCAN": 315.3, "PBEsol": 267.2, "LDA": 268.2, "HSE06": 302.7}, "polarisation_uC_per_cm2": {"r²SCAN+rVV10": 142.2, "r²SCAN": 141.9, "PBEsol": 141.2, "LDA": 143.5}, "steepest_slope_as_a_field_there_and_back_MV_per_cm": {"r²SCAN+rVV10": [35.5, 35.8], "r²SCAN": [36.1, 36.7], "PBEsol": [31.3, 31.6], "LDA": [31.8, 32.1]}, "reversed_state's_energy_meV_per_formula_unit": {"r²SCAN+rVV10": 0.5, "r²SCAN": 0.1, "PBEsol": 1.3, "LDA": 1.6}, "r²SCAN+rVV10": {"anions'_mean_travel_against_the_cations_A": 1.165, "effective_charge_of_an_anion_over_that_travel_e": -2.97, "images": {"charge_switched_uC_per_cm2": [0.0, 7.7, 19.2, 36.3, 61.9, 98.0, 142.2, 186.3, 222.8, 248.3, 265.4, 276.8, 284.4], "energy_meV_per_formula_unit": [0.0, 19.0, 67.7, 137.7, 216.7, 282.4, 307.7, 283.1, 218.0, 138.4, 67.7, 19.0, 0.5], "largest_force_left_eV_per_A": 0.08}}, "top": {"r²SCAN+rVV10": {"a_A": 3.202, "c_A": 4.157, "c_over_a": 1.298, "mean_u": 0.5, "least_and_most_buckling_of_a_column_A": [-0.01, 0.02], "volume_per_cation_site_A3": 18.46, "by_element": {"Al": {"coordination": 4.5, "bond_A": 1.923, "bader_charge_e": 2.53}, "Be": {"coordination": 3.2, "bond_A": 1.777, "bader_charge_e": 1.75}, "Si": {"coordination": 4.1, "bond_A": 1.797, "bader_charge_e": 3.17}, "N": {"coordination": 4.2, "bond_A": 1.876, "bader_charge_e": -2.51}}}, "gap_eV": {"r²SCAN+rVV10": 3.47, "HSE06": 4.16}}}}, "lowest_free_path_found": {"search": "PET-MAD relaxed 10 paths, towards 1 reversed state. The one that was kept, by its r²SCAN+rVV10 top, began as the route by the layered hexagonal structure, taken by single columns. It has 18 high summits in PET-MAD, of which r²SCAN+rVV10 refined 1.", "barrier_meV_per_formula_unit": {"r²SCAN+rVV10": 79.6, "r²SCAN": 75.9, "PBEsol": 78.7, "LDA": 81.9, "HSE06": 76.6}, "r²SCAN+rVV10": {"barrier_eV_per_cell": 3.82, "barrier_over_the_lowest_uniform_one": 0.26, "columns_at_the_top": {"under a fifth of the way": 14, "on their way": 1, "over four fifths of the way": 9}}, "top": {"r²SCAN+rVV10": {"a_A": 3.048, "c_A": 4.939, "c_over_a": 1.621, "mean_u": 0.4775, "least_and_most_buckling_of_a_column_A": [-0.76, 0.65], "volume_per_cation_site_A3": 19.87, "by_element": {"Al": {"coordination": 3.8, "bond_A": 1.87, "bader_charge_e": 2.5}, "Be": {"coordination": 3.5, "bond_A": 1.767, "bader_charge_e": 1.73}, "Si": {"coordination": 4.0, "bond_A": 1.759, "bader_charge_e": 3.17}, "N": {"coordination": 3.8, "bond_A": 1.83, "bader_charge_e": -2.48}}}, "gap_eV": {"r²SCAN+rVV10": 4.08, "HSE06": 4.85}}}, "changes": {"from": "AlN, stress-free", "the barrier to uniform reversal by the layered hexagonal structure, in meV per formula unit": {"r²SCAN+rVV10": 81.2, "r²SCAN": 80.5, "PBEsol": 72.7, "LDA": 74.1, "HSE06": 79.1, "methods_agree_on_the_sign": "yes"}, "the barrier on the lowest free path found, in meV per formula unit": {"r²SCAN+rVV10": -15.4, "r²SCAN": -15.5, "PBEsol": -13.8, "LDA": -14.1, "HSE06": -15.4, "methods_agree_on_the_sign": "yes"}, "the polarisation that reverses by the layered hexagonal structure, in μC/cm²": {"r²SCAN+rVV10": 7.2, "r²SCAN": 7.2, "PBEsol": 7.4, "LDA": 7.5, "methods_agree_on_the_sign": "yes"}}, "r²SCAN+rVV10_structure_at_the_top_by_the_layered_hexagonal_structure": {"cell_A": [[9.607, 0.0, 0.0], [0.0, 11.093, 0.0], [0.0, 0.0, 8.314]], "fractional_positions": {"Al": "0.9924 0.9918 0.9704; 0.1746 0.2481 0.9702; 0.0068 0.1682 0.2195; 0.0034 0.9939 0.4695; 0.1760 0.2461 0.4703; 0.0074 0.1639 0.7206; 0.1725 0.4129 0.7195; 0.9992 0.6667 0.2144; 0.1724 0.9142 0.2071; 0.0097 0.5007 0.4687; 0.9963 0.6659 0.7256; 0.1755 0.9215 0.7332; 0.3362 0.1645 0.2215; 0.4932 0.4168 0.2195; 0.4919 0.2495 0.4859; 0.3337 0.4999 0.9541; 0.4964 0.7579 0.9608; 0.4944 0.9236 0.2121; 0.4930 0.7546 0.4798; 0.4928 0.9253 0.7268; 0.8349 0.2480 0.9661; 0.6624 0.1685 0.2191; 0.6601 0.0011 0.4704; 0.8350 0.2475 0.4738; 0.6622 0.1674 0.7212; 0.8326 0.4165 0.7139; 0.6667 0.4999 0.9602; 0.8262 0.9165 0.2140; 0.6599 0.5002 0.4801; 0.8310 0.7514 0.4751; 0.6609 0.6667 0.7252; 0.8268 0.9176 0.7258", "Be": "0.1719 0.4127 0.2201; 0.3635 0.0188 0.9623; 0.3366 0.0011 0.4766; 0.3302 0.1627 0.7180; 0.4985 0.4162 0.7231; 0.3408 0.6632 0.7278; 0.6624 0.9941 0.9690; 0.8091 0.7629 0.9636", "Si": "0.0071 0.4969 0.9698; 0.1671 0.7427 0.9525; 0.1710 0.7501 0.4884; 0.4987 0.2528 0.9572; 0.3291 0.6611 0.2168; 0.3334 0.5020 0.4856; 0.8369 0.4185 0.2249; 0.6662 0.6653 0.2149", "N": "0.0008 0.9961 0.2197; 0.1690 0.2611 0.2200; 0.0028 0.1654 0.4672; 0.1785 0.4216 0.4818; 0.9999 0.9965 0.7204; 0.1750 0.2463 0.7205; 0.0025 0.1632 0.9730; 0.1624 0.4207 0.9585; 0.9992 0.4942 0.2156; 0.1732 0.7426 0.2225; 0.0114 0.6708 0.4706; 0.1752 0.9051 0.4747; 0.9988 0.4986 0.7233; 0.1769 0.7396 0.7190; 0.0132 0.6559 0.9696; 0.1483 0.8919 0.9660; 0.3285 0.0001 0.1935; 0.5020 0.2543 0.2175; 0.3354 0.1554 0.4620; 0.4884 0.4244 0.4601; 0.3316 0.0118 0.7451; 0.4952 0.2602 0.7261; 0.3469 0.1764 0.9797; 0.5001 0.4143 0.9793; 0.3234 0.5047 0.2233; 0.4969 0.7365 0.2196; 0.3242 0.6619 0.4552; 0.4865 0.9184 0.4676; 0.3431 0.5070 0.7160; 0.4896 0.7467 0.7218; 0.3256 0.6689 0.9847; 0.5085 0.9217 0.9714; 0.6642 0.0033 0.2312; 0.8337 0.2612 0.2176; 0.6651 0.1740 0.4728; 0.8359 0.4208 0.4607; 0.6633 0.0020 0.7088; 0.8370 0.2515 0.7219; 0.6593 0.1728 0.9679; 0.8444 0.4234 0.9782; 0.6764 0.5029 0.2188; 0.8248 0.7421 0.2242; 0.6606 0.6663 0.4611; 0.8327 0.9154 0.4687; 0.6620 0.4965 0.7210; 0.8295 0.7464 0.7163; 0.6655 0.6686 0.9793; 0.8194 0.9132 0.9710"}}, "run_times": ["one route's r²SCAN+rVV10 relaxations and elastic bands in our DFT code, with starts and steps from PET-MAD (96 atoms): 651 s on 4 vCPUs (AMD EPYC).", "a search for paths with PET-MAD, and its r²SCAN+rVV10 saddles in our DFT code (96 atoms): 2,660 s on 8 vCPUs (AMD EPYC).", "a search for paths with PET-MAD, and its r²SCAN+rVV10 saddles in our DFT code (96 atoms): 3,668 s on 16 vCPUs (AMD EPYC).", "r²SCAN+rVV10 single points in our DFT code, with a search for lower electronic states and Bader charges (96 atoms): 124 s on 16 vCPUs (AMD EPYC).", "the phases, bands and saddle relaxed again in r²SCAN, in our DFT code, with steps from PET-MAD (96 atoms): 343 s on 8 vCPUs (AMD EPYC 9755).", "r²SCAN single points in our DFT code, with a search for lower electronic states (96 atoms): 81 s on 8 vCPUs (AMD EPYC 9755).", "the phases, bands and saddle relaxed again in PBEsol, in our DFT code, with steps from PET-MAD (96 atoms): 362 s on 8 vCPUs (AMD EPYC 9755).", "PBEsol single points in our DFT code, with a search for lower electronic states (96 atoms): 62 s on 8 vCPUs (AMD EPYC 9755).", "the phases, bands and saddle relaxed again in LDA, in our DFT code, with steps from PET-MAD (96 atoms): 310 s on 8 vCPUs (AMD EPYC 9755).", "LDA single points in our DFT code, with a search for lower electronic states (96 atoms): 43 s on 8 vCPUs (AMD EPYC 9755).", "HSE06 single points in our DFT code, with a search for lower electronic states (96 atoms): 29 s on one H100.", "r²SCAN+rVV10 single points in our DFT code, with a search for lower electronic states and Berry phases (96 atoms): 87 s on 8 vCPUs (AMD EPYC).", "r²SCAN single points in our DFT code, with a search for lower electronic states and Berry phases (96 atoms): 125 s on 8 vCPUs (AMD EPYC 9755).", "PBEsol single points in our DFT code, with a search for lower electronic states and Berry phases (96 atoms): 76 s on 8 vCPUs (AMD EPYC 9755).", "LDA single points in our DFT code, with a search for lower electronic states and Berry phases (96 atoms): 58 s on 8 vCPUs (AMD EPYC 9755)."]}